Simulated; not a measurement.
{"formula": "Ca2(BO3)(OH)·H2O", "space_group": "P1", "property": "band gap", "method": {"name": "HSE06, without phonons or spin–orbit coupling, but for the values that name the coupling", "program": "dft", "known_error": "In our tests on crystals other than halides to which it gave 4 to 6 eV, HSE06 missed 14 measured band gaps by 0.4 eV on average, nearly always too narrow, and 28 edges of absorption by as much, either way."}, "notes": ["Coordinates of k are in the reciprocal axes of the conventional cell."], "caution": "The crystal's structure or ground state is in some doubt; see the notes after the results.", "structure": {"cell": {"a": 4.434, "b": 5.142, "c": 6.055, "alpha": 73.49, "beta": 75.87, "gamma": 65.58}, "sites": [["Ca", "1a", 0, 0, 0], ["Ca", "1a", 0.4057, 0.3944, 0.5933], ["H", "1a", -0.0318, -0.0749, 0.4606], ["H", "1a", 0.3263, 0.3512, 0.1427], ["H", "1a", 0.3671, 0.0523, 0.3143], ["B", "1a", 0.801, 0.6408, 0.8316], ["O", "1a", 0.0692, 0.5539, 0.9504], ["O", "1a", 0.1791, 0.8525, 0.3633], ["O", "1a", 0.4778, 0.2066, 0.2554], ["O", "1a", 0.5656, 0.9197, 0.8175], ["O", "1a", 0.8205, 0.4376, 0.7148]], "relaxed_in": "r²SCAN", "starting_structure": "a calculated one from the Open Quantum Materials Database"}, "values": {"band_gap_eV": 5.96, "gap_type": "indirect", "valence_top_at": "zone-boundary point k = (0.5, 0, 0.5)", "conduction_bottom_at": "Γ", "least_direct_gap_eV": 6.28, "least_direct_gap_at": "Γ", "band_gap_with_spin_orbit_eV": 5.96}, "ground_state": {"method": "r²SCAN", "program": "dft", "energy_above_hull_meV_per_atom": 57, "band_gap_eV": 4.82, "magnetic_order": "none"}, "notes_on_the_results": {"notes": ["Spin–orbit coupling doesn't change the gap in r²SCAN on this structure, and so is taken not to change HSE06's.", "The remaining notes are on the crystal's structure and ground state.", "The crystal's relaxation moved far from the starting structure."]}, "run_times": {"this_property": ["HSE06 single point with band energies (11 atoms, 60 k-points, bands at 6 k-points): 22 s on 16 vCPUs (Intel Xeon).", "r²SCAN+SOC single point with band energies (11 atoms, 80 k-points, with a search for the band edges over many further k-points): 39 s on 16 vCPUs (AMD EPYC).", "Together these used 16 vCPU-minutes.", "Of these, the runs added for a study of the band edges with spin–orbit coupling (methods run: r²SCAN+SOC) used 10 vCPU-minutes.", "A calculation may also rest on runs that weren't added for it."]}}